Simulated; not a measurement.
{"formula": "AgZnGaTe3", "space_group": "Cm", "property": "Seebeck coefficient against doping and temperature", "of": {"carriers": "electrons"}, "method": {"name": "Boltzmann equation at a constant relaxation time, on HSE06's bands with spin–orbit coupling, as our own script fitted them to its levels and r²SCAN's", "program": "The DFT code and BoltzTraP2 26.3.1", "known_error": "In our tests on 16 doped crystals with gaps under 1 eV in r²SCAN, it missed 66 measured coefficients by 20 μV/K in the median, and nine in ten by under 70."}, "notes": ["BoltzTraP2 interpolated the bands from 605 k-points that symmetry leaves distinct, and misses further points near the edges by about 1 meV.", "Each mass is that of one parabolic band with as many electrons and the same conductivity or Seebeck coefficient. Those are of the electrons alone, and count the undoped crystal's own among them.", "The values without an axis are for grains of all orientations side by side. In so low a symmetry the axes are the conductivity's principal ones, which are found anew at each doping and temperature.", "While one sign of carrier conducts, the coefficient depends on how the relaxation time changes with energy, and not on its length. The second set of values has scattering in proportion to the density of states, which in doped crystals missed measurements by more, nearly always falling short, and sometimes had the wrong sign.", "Doping only moves the Fermi level in the static crystal's bands, which is crude at 10²¹ per cm³. Phonon drag and polarons are left out, and whether the crystal can be so doped or so heated isn't calculated.", "The remaining notes are on the crystal's structure and ground state.", "r²SCAN+rVV10 puts Cu's and Ag's filled d levels too high, so such a compound's gap is typically 0.6 to 1.1 eV too narrow, and can close.", "With spin–orbit coupling a gap in r²SCAN+rVV10 is usually too narrow, so it needn't be nearer the real one than the gap without."], "caution": "Some of these results are doubtful; see the notes after them.", "values": {"net_doping_per_cm3": [1e+18, 1e+19, 1e+20, 1e+21], "seebeck_coefficient_microvolt_per_K": {"300 K": [-240, -128, -68, null], "600 K": [-414, -246, -129, null], "900 K": [-502, -332, -178, null]}, "seebeck_coefficient_with_scattering_by_density_of_states_microvolt_per_K": {"300 K": [-157, -6, -18, null], "600 K": [-268, -92, -25, null], "900 K": [-352, -169, -49, null]}, "seebeck_coefficient_by_axis_microvolt_per_K": {"best conducting": {"300 K": [-248, -141, -77, null], "600 K": [-436, -268, -146, null], "900 K": [-522, -359, -199, null]}, "second": {"300 K": [-238, -122, -62, null], "600 K": [-401, -232, -113, null], "900 K": [-486, -309, -152, null]}, "third": {"300 K": [-230, -112, -52, null], "600 K": [-382, -213, -94, null], "900 K": [-467, -286, -131, null]}}, "conductivity_over_relaxation_time_1e18_per_ohm_m_s": {"300 K": [0.22, 1.7, 11, null], "600 K": [0.15, 1.4, 10, null], "900 K": [0.12, 1.1, 9.5, null]}, "conductivity_over_relaxation_time_by_axis_1e18_per_ohm_m_s": {"best conducting": {"300 K": [0.29, 2.4, 19, null], "600 K": [0.22, 2.1, 18, null], "900 K": [0.2, 1.9, 17, null]}, "second": {"300 K": [0.21, 1.6, 9.1, null], "600 K": [0.14, 1.2, 8.2, null], "900 K": [0.1, 0.92, 7.1, null]}, "third": {"300 K": [0.17, 1.2, 5.9, null], "600 K": [0.1, 0.87, 5.1, null], "900 K": [0.068, 0.61, 4.2, null]}}, "undoped_seebeck_coefficient_microvolt_per_K": {"600 K": -326, "900 K": -222}, "undoped_seebeck_coefficient_with_scattering_by_density_of_states_microvolt_per_K": {"600 K": -643, "900 K": -416}, "undoped_seebeck_coefficient_by_axis_microvolt_per_K": {"best conducting": {"600 K": -138, "900 K": -121}, "second": {"600 K": -470, "900 K": -305}, "third": {"600 K": -722, "900 K": -511}}, "undoped_conductivity_over_relaxation_time_1e18_per_ohm_m_s": {"600 K": 0.00088, "900 K": 0.028}, "undoped_conductivity_over_relaxation_time_by_axis_1e18_per_ohm_m_s": {"best conducting": {"600 K": 0.0015, "900 K": 0.052}, "second": {"600 K": 0.00069, "900 K": 0.021}, "third": {"600 K": 0.00046, "900 K": 0.012}}, "undoped_carriers_of_each_sign_per_cm3": {"600 K": 3900000000000000.0, "900 K": 1.6e+17}, "fermi_level_above_the_conduction_band_bottom_eV": {"300 K": [0.01, 0.1, 0.25, null], "600 K": [-0.08, 0.05, 0.22, null], "900 K": [-0.22, -0.03, 0.18, null]}, "conductivity_mass_in_electron_masses": {"300 K": [0.13, 0.16, 0.25, null], "600 K": [0.18, 0.2, 0.27, null], "900 K": [0.24, 0.25, 0.3, null]}, "seebeck_mass_in_electron_masses": {"300 K": [0.13, 0.23, 0.5, null], "600 K": [0.27, 0.33, 0.53, null], "900 K": [0.41, 0.44, 0.57, null]}, "highest_power_factor_over_relaxation_time_1e10_W_per_m_K2_s": {"300 K": 5.4, "600 K": 19, "900 K": 34}, "doping_at_that_power_factor_per_cm3": {"300 K": 3e+20, "600 K": 2e+20, "900 K": 3e+20}, "seebeck_coefficient_at_that_power_factor_microvolt_per_K": {"300 K": -43, "600 K": -93, "900 K": -125}, "with_a_coefficient_of_at_least_100_microvolt_per_K": {"highest_power_factor_over_relaxation_time_1e10_W_per_m_K2_s": {"300 K": 4.6, "600 K": 19}, "doping_at_that_power_factor_per_cm3": {"300 K": 3e+19, "600 K": 2e+20}, "seebeck_coefficient_at_that_power_factor_microvolt_per_K": {"300 K": -101, "600 K": -102}}, "gap_of_these_bands_eV": 0.83}, "structure": {"cell": {"a": 14.475, "b": 4.325, "c": 6.264, "beta": 115.54}, "sites": [["Ag", "2a", 0, 0, 0], ["Zn", "2a", 0.3327, 0, 0.3272], ["Ga", "2a", 0.6645, 0, 0.6748], ["Te", "2a", 0.1719, 0, 0.4286], ["Te", "2a", 0.4971, 0, 0.7254], ["Te", "2a", 0.8269, 0, 0.0819]], "relaxed_in": "r²SCAN+rVV10", "starting_structure": "a calculated one, made by putting other elements into a structure from the Materials Project or the Crystallography Open Database and relaxing it with the learned potential PET-OMat"}, "ground_state": {"method": "r²SCAN+rVV10", "program": "dft", "energy_above_hull_meV_per_atom": 17, "magnetic_order": "none"}, "notes_on_the_results": {"notes": ["The bands are r²SCAN's, corrected by a fit to HSE06's own levels at 43 k-points. Near the edges the fit misses a point that is left out of it by about 2 meV, on average.", "The bands have a gap of 0.83 eV, against a gap of 0.42 eV in r²SCAN with spin–orbit coupling.", "Within 0.3 eV of their bottom, the conduction bands have minima at Γ (one valley), at a point near k = (1.27, 0, −0.32) (2 valleys, with one spin, 0.11 eV higher) and at a point near k = (0.67, 0, 0.32) (2 valleys, with one spin, 0.15 eV higher). Here k is in the reciprocal axes of the conventional cell. Valleys with a barrier of under 15 meV between them count as one. Where the coupling parts the spins, a valley that is named for a point may lie beside it.", "The undoped crystal's own electrons and holes change the coefficient by 10 μV/K or more up to 10¹⁸ per cm³ at 900 K, and the second set's often at heavier doping and lower temperature too. Those values hang on the gap, and on giving electrons and holes the same relaxation time.", "The undoped values hang on the gap, and the coefficient above all on the assumption that electrons and holes have the same relaxation time. At 600 K they hold only for a perfect crystal, since a real one's defects can outnumber so few carriers. At 300 K the gap is too wide for the sums to give them.", "A null Seebeck coefficient at one doping is where the Fermi level would lie over 0.5 eV beyond the gap, which wasn't calculated.", "The highest power factor is sought among the dopings of 10¹⁷ to 10²¹ per cm³ that give the coefficient the carriers' own sign, and leave the Fermi level within 0.5 eV of the gap. At 300 and 600 K its coefficient is under 100 μV/K in size, so the carriers' own conduction of heat would leave a poor thermoelectric."]}, "run_times": {"this_property": ["r²SCAN single point, 2 runs (6 atoms): 7 s (48 k-points) and 25 s (192 k-points) on 4 vCPUs (Intel Xeon).", "r²SCAN single point with band energies, 2 runs (6 atoms, 135 k-points): 16 s (bands at 16 k-points) and 43 s (bands at 204 k-points) on 4 vCPUs (Intel Xeon 6975P-C).", "r²SCAN+SOC single point with band energies, 8 runs (6 atoms, 120 k-points): from 14 s (bands at 13 k-points) to 49 s (bands at 129 k-points) on 16 vCPUs (AMD EPYC), summing to 4.2 min.", "Gaussian-process model of a hybrid's correction to the bands, 3 runs: 2 s each on 4 vCPUs (AMD EPYC), summing to 6 s.", "HSE06+SOC single point with band energies, 2 runs (6 atoms, 36 k-points, light settings): 2.3 min (bands at 12 k-points) and 3.0 min (bands at 18 k-points) on 16 vCPUs (AMD EPYC).", "BoltzTraP2, band interpolation and Boltzmann transport (6 atoms, 8 bands, 605 irreducible k-points): 22 s on 4 vCPUs (AMD EPYC).", "BoltzTraP2, band interpolation and search for valleys (6 atoms, 8 bands, 605 irreducible k-points): 20 s on 4 vCPUs (AMD EPYC).", "Together these used 2.7 vCPU-hours."]}}